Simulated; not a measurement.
{"formula": "LaNiGa11", "space_group": "C2/m", "property": "relaxed structure and formation energy", "method": {"name": "r²SCAN", "program": "dft", "known_error": "On alloys and other crystals with few anions or none in our tests, it missed measured formation enthalpies by 0.05 eV per atom and volumes by 1.5% on average. Its competing phases and elements may have used any of our builds. Put on one zero, their energies agreed within 0.13 meV per atom in nine of ten, but about one magnetic run in fifty ended in another state."}, "notes": ["A learned potential took the relaxation's first steps, and DFT finished it. No distortion of lower symmetry was looked for, except any that an order of spins or orbitals brings, so the crystal may be unstable against one.", "The hull is built from a list of measured and predicted phases of these elements, in the same method. Most of those were relaxed by a learned potential and then loosely by DFT, which in a few left the potential's cell as it was.", "In our tests the cohesive energies of 22 transition metals missed by 0.4 eV per atom on average, and a compound carries its elements' errors in proportion.", "The states at the Fermi level are averaged over about 0.1 eV.", "A label such as Ga1 counts that element's sites, in the structure's order.", "The formation energy is relative to double hcp La, ferromagnetic fcc Ni and α-Ga.", "Our list of phases has no other structure of this formula, so none was compared."], "structure": {"cell": {"a": 5.131, "b": 12.117, "c": 7.79, "beta": 106.62}, "sites": [["La", "2a", 0, 0, 0], ["Ni", "2d", 0, 0.5, 0.5], ["Ga", "2c", 0, 0, 0.5], ["Ga", "4e", 0.25, 0.25, 0], ["Ga", "8j", 0.1238, 0.3897, 0.2425], ["Ga", "8j", 0.2132, 0.1719, 0.3712]], "relaxed_in": "r²SCAN", "before_relaxation": {"source": "a calculated one from the Alexandria database", "space_group": "C2/m", "cell": {"a": 5.15, "b": 12.286, "c": 7.997, "beta": 107.72}, "sites": [["La", "2a", 0, 0, 0], ["Ni", "2d", 0, 0.5, 0.5], ["Ga", "2c", 0, 0, 0.5], ["Ga", "4e", 0.25, 0.25, 0], ["Ga", "8j", 0.1178, 0.3907, 0.2379], ["Ga", "8j", 0.2079, 0.173, 0.3685]]}}, "values": {"formation_energy_eV_per_atom": -0.173, "energy_above_hull_meV_per_atom": 145, "cohesive_energy_eV_per_atom": 3.24, "band_gap_eV": 0.0, "states_at_fermi_level_per_eV_per_atom": 0.35, "unenhanced_sommerfeld_coefficient_mJ_per_K2_per_mol_of_atoms": 0.83, "density_g_per_cm3": 6.9, "volume_Å3_per_atom": 17.85, "magnetic_order": "none", "dimensions_of_bonding": 3, "is_polar": false, "nearest_neighbours_Å": {"Ga–Ga": 2.57, "Ni–Ga": 2.57, "La–Ga": 3.29}, "neighbours": {"La": "16 Ga (4 at 3.29, 4 at 3.34 and 8 at 3.48 Å)", "Ni": "10 Ga (2 at 2.57, 4 at 2.58 and 4 at 2.63 Å)", "Ga1": "2 Ni at 2.57 Å and 8 Ga (4 at 2.68 and 4 at 2.71 Å)", "Ga2": "10 Ga at 2.57 to 3.31 Å and 2 La at 3.29 Å [distorted icosahedron]", "Ga3": "1 Ni at 2.63 Å, 8 Ga at 2.67 to 3.00 Å and 2 La at 3.34 and 3.48 Å", "Ga4": "1 Ni at 2.58 Å, 12 Ga at 2.68 to 3.37 Å and 1 La at 3.48 Å"}, "lowest_mixture_of_other_formulas": [{"formula": "LaNiGa6", "space_group": "P4/mmm", "share_of_atoms": 0.615, "formation_energy_eV_per_atom": -0.518, "structure_is_by_analogy": true}, {"formula": "Ga", "share_of_atoms": 0.385}], "energy_above_that_mixture_meV_per_atom": 145}, "notes_on_the_results": {"notes": ["No moments survive from a start with parallel spins."]}, "run_times": {"relaxation_and_ground_state": ["The learned potential PET-OMat, first guess at the structure, which DFT may not use (13 atoms): 8 s on 4 vCPUs (AMD EPYC).", "r²SCAN single point, 2 runs (13 atoms): 22 s (160 k-points, light settings) and 27 s (45 k-points, spin-polarised) on 4 vCPUs (Intel Xeon).", "r²SCAN single point, 2 runs (13 atoms): 16 s (375 k-points) and 23 s (160 k-points, spin-polarised, light settings) on 16 vCPUs (Intel Xeon).", "r²SCAN relaxation, 2 runs (13 atoms): 32 s (192 k-points, 9 steps) and 32 s (375 k-points, 6 steps) on 16 vCPUs.", "r²SCAN single point with band energies (13 atoms, 192 k-points, bands at 330 k-points): 42 s on 16 vCPUs (Intel Xeon).", "Together these used 42 vCPU-minutes."]}}